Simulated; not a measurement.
{"material": "A free film of antipolar orthorhombic (Pbca) Hf0.5Zr0.5O2 with (100) faces, 6 layers of cations thick, at its crystal's own lattice, with 1 × (O replaced by 2 F) on each face of the cell", "series": ["A free film of antipolar orthorhombic (Pbca) Hf0.5Zr0.5O2 with (100) faces, 6 layers of cations thick, at its crystal's own lattice, with both faces ended alike. What changes is the ending.", "A free film of Hf0.5Zr0.5O2 with faces that come from the fluorite cube's {100}, 6 layers of cations thick, at its crystal's own lattice, with 1 × (O replaced by 2 F) on each face of the cell. What changes is the phase and its face.", "A free film of a compound in the phase antipolar orthorhombic (Pbca) with (100) faces, 6 layers of cations thick, at its crystal's own lattice, with 1 × (O replaced by 2 F) on each face of the cell. What changes is the compound.", "A free film of antipolar orthorhombic (Pbca) Hf0.5Zr0.5O2 with (100) faces, 6 layers of cations thick, at its crystal's own lattice, with n × (O replaced by 2 F) on each face of the cell. What changes is the number n."], "method": "Plane-wave PAW DFT in VASP 6.6.1, with static nuclei and a 600 eV cutoff, on a neutral periodic film of Zr6Hf6O22F4 with 14 Å of vacuum and a dipole correction. It was cut from the crystal's r²SCAN+rVV10 structure (indexed on a cell of 10.023, 5.238 and 5.063 Å at 90.0°, 90.0° and 90.0°), with a face of 5.063 × 5.238 Å at 90.0°. Hf and Zr fill alternate planes, which cross the film. Energies are on a 2×2 k-mesh that is shifted off Γ. Levels are on a 2×2 one with Γ, which can miss a band's edge, and so are HSE06's energies, as differences from r²SCAN+rVV10's. One-shot HSE06 is HSE06's energy and levels on r²SCAN+rVV10's orbitals, without self-consistency. There is no vibrational energy, substrate or electrode. The learned potential PET-MAD, with an electrostatic term of ours, relaxed 429 arrangements of a face on 1 cut of the crystal, with the inside held, and then 48 whole films. It also relaxed 1 start made from the forms that like films take at another thickness or strain, in a smaller cell or in a like compound, or from its own with Hf and Zr exchanged. With steps from PET-MAD, r²SCAN+rVV10 relaxed 3 structures, and this is the lowest that keeps the phase. The others ended +0.03 and +0.06 eV from it. No larger cell was searched, and no other phase unless this film or a like one fell into it. Every atom was free, with no symmetry. The other functionals' values are single points on that structure and on its crystal's. By our own marks, a film keeps its phase if at most a twentieth of its middle layers' bonds break, as few are new, and as vectors they lie within 0.35 Å of the crystal's on average. A bond that moves by over 1.2 Å counts as broken.", "known_errors": ["We have no measured energy for this sort of ending.", "The crystals' ionisation energies in HSE06, one-shot or self-consistent, against 9 from photoemission on oxides and GaN: 7% off on average (our mark is 10%), and 3 are too large in size; the changes between them are 71% off (mark 50%), and 24 of 27 go the right way. This missed our marks.", "A search with twice the effort, from another seed, found a lower form, by over 0.02 J/m², in 3 of 34 films with an ending or moved ions that keep their phase. The largest gain was 0.09 J/m², or 8% of their mean surface energy.", "The records give the forms so found, but a film with no such start may have missed as much.", "In PBEsol, Quantum ESPRESSO's energies for each area differ from VASP's by 1.1% on average, in 82 of our bare films.", "On average over the 306 of our bare Hf0.5Zr0.5O2 films that had both, one-shot HSE06 differs from self-consistent HSE06 by 0.2% in the energy for each area, +0.05 eV (+0.6%) in the ionisation energy and +0.13 eV (+2.4%) in the gap."], "doubts": ["Some of these results are doubtful; see the notes after them."], "thickness_at_the_crystal's_density_nm": 1.5, "r²SCAN+rVV10_phase": "Of the 40 bonds that its middle has as cut, it has broken 0, and it has made 0 new. As vectors they lie 0.02 Å from the crystal's. The coordination there is 6.9. So it keeps its phase.", "energies": {"about": "The film's energy over that of its crystal and the gases, for the area of its two faces, so it's their mean. The cell takes up 4 HF and gives off 2 H2O, as free molecules at 0 K.", "surface_energy_J_per_m2": {"r²SCAN+rVV10": 0.583, "r²SCAN": 0.374, "PBEsol": 0.396, "LDA": 0.475, "one-shot HSE06": 0.361, "HSE06": 0.356, "spread_as_percent_of_the_main_value": 39}, "the_compound's_usual_phase": "monoclinic (P2₁/c)", "the_film's_energy_over_that_phase's_crystal_and_the_gases_meV_per_cation": {"r²SCAN+rVV10": 182.5, "r²SCAN": 144.1, "PBEsol": 150.0, "LDA": 158.0, "one-shot HSE06": 154.5, "HSE06": 153.7}, "its_own_crystal's_part_of_that_meV_per_cation": {"r²SCAN+rVV10": 21.6, "r²SCAN": 40.9, "PBEsol": 40.9, "LDA": 26.8, "one-shot HSE06": 54.8, "HSE06": 55.4}, "coverage": "3.77 × (O replaced by 2 F) per nm²", "energy_of_the_change_from_the_bare_film_eV": {"for": "each (O replaced by 2 F)", "r²SCAN+rVV10": -2.733, "r²SCAN": -2.667, "PBEsol": -2.374, "LDA": -2.609, "one-shot HSE06": -2.461, "HSE06": -2.461, "methods_agree_on_the_sign": "yes"}}, "r²SCAN+rVV10_stress": {"about": "The film's stress beyond its crystal's, as the mean of its two faces. It's positive where a face would shrink, and x is along the cell's first axis.", "surface_stress_N_per_m": {"xx": -1.26, "yy": 0.71, "xy": 0.0}}, "levels_eV": {"the_top's_vacuum_over_the_bottom's": {"r²SCAN+rVV10": 0.0, "r²SCAN": 0.0, "PBEsol": 0.0, "LDA": 0.0, "HSE06": 0.0}, "about_the_edges": "Against the vacuum beside each face. The film's own edges are its last filled and first empty levels, wherever in the film they lie. The crystal's edges are those of the bulk, placed by the mean potential at the middle layers' cations, so they leave out surface states and confinement.", "the_film's_own_edges": {"r²SCAN+rVV10": {"top": {"ionisation_energy": 8.96, "electron_affinity": 4.34}, "bottom": {"ionisation_energy": 8.97, "electron_affinity": 4.35}, "gap": 4.62}, "one-shot HSE06": {"top": {"ionisation_energy": 9.73, "electron_affinity": 3.87}, "bottom": {"ionisation_energy": 9.73, "electron_affinity": 3.87}, "gap": 5.86}, "HSE06": {"top": {"ionisation_energy": 9.78, "electron_affinity": 4.03}, "bottom": {"ionisation_energy": 9.78, "electron_affinity": 4.03}, "gap": 5.75}}, "the_crystal's_edges": {"r²SCAN+rVV10": {"top": {"ionisation_energy": 9.02, "electron_affinity": 4.54}, "bottom": {"ionisation_energy": 9.02, "electron_affinity": 4.54}, "gap": 4.48}, "one-shot HSE06": {"top": {"ionisation_energy": 9.78, "electron_affinity": 4.07}, "bottom": {"ionisation_energy": 9.78, "electron_affinity": 4.07}, "gap": 5.71}, "HSE06": {"top": {"ionisation_energy": 9.85, "electron_affinity": 4.24}, "bottom": {"ionisation_energy": 9.86, "electron_affinity": 4.24}, "gap": 5.62}}, "change_in_the_crystal's_ionisation_energy_from_the_bare_film_as_the_faces'_mean": {"r²SCAN+rVV10": 1.18, "one-shot HSE06": 1.18, "HSE06": 1.27, "methods_agree_on_the_sign": "yes"}}, "r²SCAN+rVV10_structure": {"about": "Coordinations are Hoppe's effective ones, with their weighted bond lengths. An anion's charge is Bader's, with its hydrogens'. A face's anions are those down to 1.2 Å under its outer layer of cations.", "space_group_within_0.05_A": "P2_1", "its_cut_leaves_two_like_faces": true, "the_crystal": {"coordination": 6.9, "bond_A": 2.141, "bader_charge_e": 2.67, "anions": ["8 O on 3 cations at 2.11 Å, -1.33 e", "8 O on 4 cations at 2.18 Å, -1.34 e"]}, "layers_of_cations_from_the_top": {"coordination": [5.8, 6.8, 6.9, 6.9, 6.8, 5.8], "bond_A": [2.082, 2.139, 2.142, 2.142, 2.139, 2.082], "bader_charge_e": [2.67, 2.67, 2.67, 2.67, 2.67, 2.67]}, "spacings_between_them_A": [2.329, 2.7, 2.312, 2.7, 2.328], "their_changes_from_the_crystal's_percent": [0.7, 0.1, 0.0, 0.1, 0.7], "each_face's_anions_and_any_foreign_ones_inside": {"top": ["1 F on 1 cation at 1.91 Å, -0.69 e", "1 F on 2 cations at 2.10 Å, -0.74 e", "1 O on 2 cations at 1.97 Å, -1.19 e", "2 O on 4 cations at 2.20 Å, -1.35 e"], "bottom": ["1 F on 1 cation at 1.91 Å, -0.69 e", "1 F on 2 cations at 2.10 Å, -0.74 e", "1 O on 2 cations at 1.97 Å, -1.19 e", "2 O on 4 cations at 2.20 Å, -1.35 e"]}, "cell_A": [[5.063, 0.0, 0.0], [0.0, 5.238, 0.0], [0.0, 0.0, 29.5]], "fractional_positions": {"F": "0.1188 0.6438 0.7625; 0.0933 0.1316 0.7434; 0.4098 0.6315 0.2567; 0.3830 0.1439 0.2375", "O": "0.5844 0.3120 0.7420; 0.4974 0.7559 0.6820; 0.0047 0.7305 0.6756; 0.0034 0.2513 0.6643; 0.5019 0.2336 0.6586; 0.8715 0.8802 0.5990; 0.3763 0.6290 0.5985; 0.8767 0.3783 0.5714; 0.3660 0.1253 0.5708; 0.0053 0.7605 0.5081; 0.5027 0.7375 0.5076; 0.0007 0.2375 0.4925; 0.4981 0.2604 0.4920; 0.1373 0.6252 0.4293; 0.6265 0.8781 0.4286; 0.1269 0.1288 0.4016; 0.6317 0.3799 0.4011; 0.0012 0.7334 0.3415; 0.4997 0.7511 0.3357; 0.4984 0.2303 0.3244; 0.0057 0.2558 0.3181; 0.9185 0.8118 0.2581", "Hf": "0.2600 0.4576 0.7122; 0.2453 0.9571 0.6307; 0.2481 0.4626 0.5391; 0.2553 0.9627 0.4610; 0.2579 0.4570 0.3694; 0.2429 0.9574 0.2879", "Zr": "0.7495 0.0451 0.7072; 0.7499 0.5324 0.6308; 0.7464 0.0332 0.5394; 0.7571 0.5332 0.4607; 0.7533 0.0323 0.3693; 0.7535 0.5449 0.2929"}}, "notes_on_the_results": {"doubts": ["The bare film that its change counts from is only metastable, 0.36 J/m² over one that has left the phase, in r²SCAN+rVV10."]}, "run_times": ["a crystal's r²SCAN+rVV10 relaxation in VASP, with steps from PET-MAD, 2 runs (12 to 24 atoms): 255 to 776 s each on 16 vCPUs (AMD EPYC).", "a search of the faces with the learned potential PET-MAD, 5 runs (36 to 38 atoms): 114 to 220 s each on 16 vCPUs (AMD EPYC).", "a film's r²SCAN+rVV10 relaxation in VASP, with steps from PET-MAD, 8 runs (36 to 38 atoms): 501 to 2,193 s each on 16 vCPUs (AMD EPYC, Intel Xeon).", "relaxations with the learned potential PET-MAD, 8 runs (36 to 38 atoms): 26 to 100 s each on 8 vCPUs (AMD EPYC, Intel Xeon).", "a film's single points in VASP, in r²SCAN+rVV10, r²SCAN, PBEsol and the LDA, with Bader's charges by critic2, 2 runs (36 to 38 atoms): 619 to 647 s each on 16 vCPUs (AMD EPYC).", "a film's one-shot HSE06 single point in VASP, after one in r²SCAN+rVV10, 2 runs (36 to 38 atoms): 341 to 560 s each on 16 vCPUs (AMD EPYC, Intel Xeon).", "a film's HSE06 single point in VASP, after one in r²SCAN+rVV10, 2 runs (36 to 38 atoms): 1,711 to 2,689 s each on 32 vCPUs (Intel Xeon).", "a crystal's single points in VASP, in r²SCAN+rVV10, r²SCAN, PBEsol and the LDA, with Bader's charges by critic2 (24 atoms): 262 s on 8 vCPUs (Intel Xeon).", "a crystal's one-shot HSE06 single point in VASP, after one in r²SCAN+rVV10, 2 runs (24 atoms): 183 to 281 s each on 16 vCPUs (AMD EPYC, Intel Xeon).", "a crystal's HSE06 single point in VASP, after one in r²SCAN+rVV10, 3 runs (12 to 24 atoms): 929 to 4,930 s each on 32 vCPUs (AMD EPYC).", "a crystal's single points in VASP, in r²SCAN+rVV10, r²SCAN, PBEsol and the LDA, with Bader's charges by critic2, 2 runs (12 to 24 atoms): 322 to 505 s each on 16 vCPUs (AMD EPYC).", "a crystal's one-shot HSE06 single point in VASP, after one in r²SCAN+rVV10 (12 atoms): 210 s on 8 vCPUs (AMD EPYC).", "a molecule's r²SCAN+rVV10 relaxation in VASP, and its single points in the other functionals, 2 runs (2 to 3 atoms): 457 to 496 s each on 16 vCPUs (AMD EPYC)."]}